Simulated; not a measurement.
{"material": "amorphous N₄₀Si₃₅H₂₅ at 2.062 g/cm³", "nominal_atomic_percent": {"H": 25.0, "N": 40.0, "Si": 35.0}, "how_its_cells_were_made": "Learned potentials (NEPs) cooled 6 melts of about 120 atoms (starting temperature 3800 to 4000 K) at 8.3 to 35 K/ps, at the stated density. Of several coolings of each, the amorphous one of lowest energy was annealed by the learned potential PET-MAD. The amorphous ones were 6 from the NEP fitted to PBEsol. VASP, in r²SCAN+rVV10 without spin, then relaxed each glass's atoms at 0 K. Springs hindered gas molecules from forming while it was hot. The density is an input. So fast a quench leaves far more dangling bonds than a real film has, and the composition may really crystallise or unmix.", "cell": "Number 3 of 6. One cell's values scatter about the glass's.", "atoms_in_the_cell": {"H": 30, "N": 48, "Si": 42}, "structure": {"method": "A learned potential's quench, last relaxed in r²SCAN+rVV10 by our DFT code.", "cubic_cell_side_angstrom": 11.487, "positions_angstrom": {"H": [[5.14, 3.62, 7.18], [11.25, 3.64, 10.55], [9.62, 0.82, 6.89], [0.85, 1.75, 6.82], [6.7, 5.82, 10.43], [7.99, 6.08, 6.47], [8.43, 1.11, 4.38], [10.68, 4.9, 1.13], [5.21, 7.73, 9.85], [6.57, 4.54, 4.69], [4.04, 0.97, 3.47], [4.83, 8.62, 11.43], [0.64, 5.95, 8.28], [8.38, 4.13, 10.69], [7.57, 5.72, 2.14], [8.63, 11.2, 8.43], [5.13, 10.35, 1.62], [4.41, 5.06, 9.12], [3.55, 1.42, 0.86], [9.2, 5.48, 4.8], [4.36, 6.25, 11.1], [1.29, 3.32, 6.38], [8.31, 1.92, 0.87], [6.03, 1.77, 6.63], [6.3, 4.01, 0.48], [11.25, 10.62, 2.26], [10.86, 3.82, 5.39], [0.46, 10.63, 0.41], [6.53, 1.01, 9.09], [2.43, 4.11, 8.72]], "N": [[10.6, 1.22, 11.31], [3.54, 5.37, 6.59], [9.84, 9.93, 10.73], [2.97, 7.21, 8.52], [1.7, 1.94, 10.01], [4.12, 0.11, 6.87], [10.85, 5.89, 1.09], [0.78, 4.41, 3.21], [7.35, 9.02, 9.16], [9.23, 8.16, 2.33], [0.62, 10.34, 2.74], [9.37, 8.71, 5.15], [2.86, 7.99, 5.82], [2.01, 9.76, 7.69], [7.0, 10.2, 6.48], [1.66, 6.11, 10.7], [9.16, 11.23, 2.16], [10.38, 1.94, 2.62], [9.36, 7.57, 11.04], [7.21, 9.66, 3.55], [10.77, 9.91, 7.18], [2.57, 6.02, 1.52], [9.83, 5.97, 4.18], [1.15, 2.68, 1.11], [4.68, 9.67, 4.76], [2.1, 10.66, 5.08], [0.93, 5.74, 5.65], [7.33, 9.3, 0.69], [4.11, 2.09, 8.57], [6.12, 0.11, 8.84], [8.04, 5.78, 1.25], [0.52, 11.07, 9.45], [5.9, 5.05, 5.25], [3.31, 3.38, 2.61], [0.38, 8.28, 9.49], [1.5, 1.59, 3.7], [3.88, 2.71, 5.39], [5.76, 6.69, 7.65], [5.14, 7.86, 2.46], [3.34, 3.77, 11.16], [4.78, 9.17, 7.67], [6.66, 7.77, 5.09], [0.14, 7.49, 3.56], [10.77, 0.03, 4.68], [3.14, 5.99, 3.93], [0.53, 8.2, 0.83], [0.78, 0.74, 6.71], [2.59, 8.59, 3.03]], "Si": [[0.06, 5.75, 4.18], [3.14, 8.54, 7.46], [2.25, 11.28, 6.81], [7.34, 10.54, 8.22], [0.9, 6.53, 0.69], [8.32, 8.97, 10.71], [9.63, 0.68, 3.63], [3.13, 5.48, 11.34], [3.5, 7.19, 2.71], [1.94, 0.48, 9.1], [9.57, 1.23, 1.23], [2.98, 9.26, 4.62], [11.05, 11.14, 10.85], [5.21, 10.21, 6.34], [6.58, 6.4, 6.13], [7.73, 9.18, 5.19], [2.52, 6.32, 5.56], [0.9, 8.68, 2.53], [9.91, 7.66, 3.83], [10.87, 8.49, 10.93], [9.35, 6.85, 1.11], [2.89, 2.73, 1.02], [8.28, 9.66, 2.17], [5.8, 8.65, 3.88], [7.34, 4.91, 11.41], [3.19, 2.1, 3.87], [5.61, 9.05, 1.11], [0.16, 4.33, 6.64], [0.94, 11.43, 4.07], [10.75, 0.02, 6.4], [0.48, 2.68, 2.74], [1.37, 6.86, 9.17], [4.57, 1.9, 6.85], [4.33, 0.27, 8.84], [2.42, 4.82, 2.91], [0.39, 2.41, 11.07], [4.56, 4.21, 5.9], [4.18, 6.03, 8.03], [0.48, 9.68, 8.46], [2.99, 3.03, 9.55], [5.88, 8.15, 8.62], [10.29, 8.33, 6.64]]}}, "density": {"method": "It's an input.", "g_per_cm3": 2.06}, "pressure": {"method": "The static pressure at that density, in r²SCAN+rVV10 by our DFT code.", "known_error": "It was within 1.5 GPa of VASP's in 19 films. It depends on the quench, and isn't a prediction of a deposited film's stress.", "gpa": -3.4}, "thermal_conductivity": {"method": "Calculated by the harmonic theory of Allen and Feldman, in r²SCAN+rVV10 without spin, by our plane-wave PAW DFT code. That relaxed the cell's atoms again at its volume, to 0.003 eV/Å, and found its force constants by perturbation theory, at 500 eV and the k-point (¼, ¼, ¼). They were interpolated to 4×4×4 wavevectors, with the long-ranged forces of the Born charges. A mode's diffusivity sums its couplings to the others by the heat flux, and we gave that sum's delta function a Gaussian's standard deviation of 1.7 meV, which is four spacings of the lower half of the modes. The modes have Bose–Einstein statistics, and the structure is frozen at every temperature. Anharmonicity, the long free paths of sound waves, any electrons' heat and a film's interfaces are left out.", "known_error": "It failed its check, and can read far too low. For 17 films of silicon nitride, silicon and carbon at room temperature, it gave a median 0.7 of the measured value, and 0.4 to 1.0 for eight in ten. It told them apart no better than one constant does. Hydrogenated silicon came out at a third of the measured value, and a bulk diamond-like carbon at under a tenth. Three carbon films read 0.8 to 1.5 at room temperature, and 0.4 to 0.9 at 100 K.", "at_300_k_w_per_m_k": 0.703, "along_x_y_and_z_at_300_k_w_per_m_k": [0.596, 0.696, 0.816], "by_temperature_w_per_m_k": {"100 K": 0.282, "150 K": 0.43, "200 K": 0.545, "250 K": 0.633, "300 K": 0.703, "400 K": 0.799, "500 K": 0.859, "600 K": 0.897}}, "dielectric_response": {"method": "Perturbation theory in r²SCAN+rVV10 by our DFT code, on a shifted 2×2×2 mesh, with the ions' part from the harmonic modes at Γ. One soft mode can dominate that part in a cell.", "known_error": "These weren't checked against measurements, and defect levels in a quenched cell's gap can inflate them. In 16 cells the electronic constant was a median 7% above that of a method in VASP, and the static one 11%.", "electronic_dielectric_constant": 3.45, "static_dielectric_constant": 6.14, "mean_born_charges_e": {"H": -0.26, "N": -2.25, "Si": 2.75}}, "run_times": ["r²SCAN+rVV10 relaxation, perturbation theory with a field and Allen–Feldman sums in our DFT code (120 atoms): 947 s on 16 vCPUs (AMD EPYC)."]}